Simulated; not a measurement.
{"host": "amorphous TiN", "what": "The cells of an amorphous conductor, as hosts for diffusing guests.", "lab_check": "Only four hosts' densities were compared with measured ones, and with no pass mark. The main method's was 3% under that of Ta–Si–N (from Pokela et al.'s atomic density, 1991), 7% over that of Ni–P (Ogi et al., 2002), 0.2% under that of CuZr (as quoted in arXiv:2508.11989), and 3% under that of Pd₄Si (as quoted by Rodríguez et al., 2022).", "method": "Plane-wave PAW r²SCAN, with a Gaussian smearing of 0.1 eV. The lattices and values are on a shifted 2×2×2 mesh, and the atoms were last relaxed at the one k-point (¼, ¼, ¼). PBEsol's and RPBE's densities only scale those cells to the same pressure. The states at the Fermi level are a mean over 0.5 eV, of both spins. Neighbours lie within 0.45 Å of the sum of the two covalent radii.", "cells": "2 periodic cells with no surface, chosen from four or five for a low energy and no strong Bragg peak, though so small a cell can be partly ordered or demixed. Learned potentials quenched them from the melt (PET-MAD-S 1.6 at about 700 and 2000 K/ps), with springs to keep hot anions from pairing. The learned PET-MAD-S 1.6 annealed each briefly and kept whichever of 340 or more local disturbances, swaps of unlike atoms among them, lowered it, and r²SCAN relaxed it to about zero stress. Such a glass can still settle further, and a deposited film can be more porous, less pure or crystalline.", "atoms_in_a_cell": {"N": 60, "Ti": 60}, "in_r²SCAN_without_spin": {"density_g_cm3": 4.77, "one_cell's_rough_bulk_modulus_GPa": 200, "states_at_the_Fermi_level_per_eV_and_atom": 0.4, "mean_Bader_charges_e": {"N": -1.73, "Ti": 1.73}}, "density_g_cm3": {"r²SCAN": 4.77, "PBEsol": 4.86, "RPBE": 4.62}, "neighbours_in_r²SCAN": {"Ti around N": {"count": 5.17, "mean_Å": 2.11}, "N around Ti": {"count": 5.17, "mean_Å": 2.11}, "Ti around Ti": {"count": 10.05, "mean_Å": 3.05}}, "cells_in_r²SCAN_Å": [{"lattice": [[11.038, 0.226, -0.02], [0.226, 10.638, 0.094], [-0.024, 0.095, 10.916]], "atoms": "N 2.90 6.30 2.06; N 9.14 4.82 4.01; N 3.40 0.57 3.86; N 3.65 0.73 7.80; N 11.22 10.48 5.22; N 6.74 3.01 4.15; N 6.28 0.45 6.22; N 1.27 5.86 5.32; N 0.38 0.06 2.38; N 2.72 9.80 6.14; N 5.92 0.41 2.39; N 0.48 0.92 10.38; N 0.65 5.06 2.77; N 10.27 4.05 6.35; N 7.52 9.50 8.25; N 5.67 8.00 4.71; N 3.58 0.65 0.44; N 9.94 10.37 8.42; N 0.60 1.35 7.47; N 10.15 5.94 0.55; N 6.10 0.82 10.13; N 1.79 9.51 8.87; N 2.91 8.33 3.86; N 8.81 9.61 3.69; N 7.13 4.62 6.59; N 3.15 7.44 7.38; N 11.18 8.22 6.90; N 7.86 3.94 1.54; N 7.25 8.87 0.25; N 3.23 3.33 3.12; N 8.51 1.37 2.39; N 8.92 1.44 5.18; N 2.69 6.71 10.23; N 5.92 6.37 10.26; N 9.68 9.73 0.62; N 4.81 8.41 1.72; N 2.18 4.03 0.59; N 7.56 4.30 9.59; N 0.53 2.43 4.09; N 4.87 9.04 9.46; N 4.44 2.52 5.65; N 4.15 5.75 5.03; N 2.42 2.81 9.19; N 2.18 3.53 6.32; N 11.02 7.88 3.45; N 8.03 6.92 2.19; N 9.29 6.25 7.86; N 5.12 2.99 0.92; N 8.66 1.81 10.46; N 10.65 7.90 9.65; N 4.05 4.94 8.17; N 8.43 8.17 5.93; N 8.32 2.34 7.57; N 10.62 3.06 1.23; N 10.41 3.75 9.27; N 1.19 5.43 8.19; N 1.55 8.87 0.74; N 5.55 5.47 2.09; N 6.08 7.05 7.58; N 5.48 2.68 8.35; Ti 7.34 5.21 3.07; Ti 10.03 1.06 0.86; Ti 0.77 3.43 7.70; Ti 7.58 8.03 3.97; Ti 6.61 8.81 6.50; Ti 6.38 7.27 1.14; Ti 2.60 2.46 4.72; Ti 4.11 1.58 2.22; Ti 9.95 6.35 2.60; Ti 7.20 2.33 9.25; Ti 9.91 0.46 3.62; Ti 8.87 4.25 7.99; Ti 10.76 1.98 5.70; Ti 6.67 2.36 2.19; Ti 6.59 8.05 9.31; Ti 1.26 3.26 2.35; Ti 3.66 2.84 7.57; Ti 10.02 1.66 8.91; Ti 0.72 9.89 7.07; Ti 11.16 9.77 9.98; Ti 3.80 4.48 1.67; Ti 4.93 3.90 4.22; Ti 5.05 9.54 3.37; Ti 10.53 5.91 9.51; Ti 9.06 3.77 10.85; Ti 5.60 0.20 8.27; Ti 2.85 5.54 6.57; Ti 8.38 3.38 5.41; Ti 10.19 8.68 5.04; Ti 1.76 0.13 0.91; Ti 4.56 2.11 10.27; Ti 0.81 2.95 10.56; Ti 1.25 5.72 0.92; Ti 2.51 4.83 9.51; Ti 3.79 8.11 5.59; Ti 8.59 6.13 5.83; Ti 9.20 7.78 0.30; Ti 1.87 0.92 8.86; Ti 11.09 9.09 1.92; Ti 8.21 10.39 10.01; Ti 3.48 9.36 7.99; Ti 5.95 6.16 5.74; Ti 9.37 8.34 8.00; Ti 11.12 4.62 4.59; Ti 9.36 3.19 2.65; Ti 1.64 6.68 3.65; Ti 1.40 7.49 8.59; Ti 11.04 6.26 6.76; Ti 7.21 0.81 4.29; Ti 6.21 2.57 6.47; Ti 4.28 6.85 8.95; Ti 4.23 0.42 5.79; Ti 8.21 0.48 7.04; Ti 7.93 10.13 1.98; Ti 2.10 10.03 4.36; Ti 5.41 9.92 0.30; Ti 4.54 6.81 3.19; Ti 6.38 4.52 0.36; Ti 3.12 7.79 0.78; Ti 6.08 5.04 8.38"}, {"lattice": [[10.872, -0.084, -0.251], [-0.084, 10.862, -0.006], [-0.255, -0.007, 11.024]], "atoms": "N 5.67 0.53 0.67; N 4.20 8.98 2.60; N -0.04 5.75 3.62; N 9.40 0.42 4.86; N 8.81 9.46 10.05; N 2.82 0.21 1.29; N 4.04 7.29 7.88; N 3.26 6.79 4.60; N 6.96 2.40 6.16; N 2.05 4.81 6.26; N 6.94 7.69 2.51; N 6.95 6.19 -0.10; N 6.78 7.73 8.28; N 1.50 5.83 0.92; N 4.86 5.92 2.01; N 1.79 10.61 3.95; N 0.74 3.20 10.74; N 1.84 1.89 8.67; N 1.46 2.01 5.54; N 4.13 2.03 3.08; N 8.40 1.62 0.92; N 4.62 2.35 9.76; N 9.36 4.42 0.58; N 0.49 2.60 2.64; N 9.36 7.67 1.20; N 8.10 5.07 3.25; N 9.62 3.44 5.16; N 6.11 7.78 5.07; N 4.82 10.25 8.52; N 7.36 10.41 2.68; N 8.07 5.43 6.12; N 9.43 8.24 4.42; N 1.65 5.49 9.14; N 10.16 10.18 2.44; N 7.24 3.31 8.83; N 5.53 4.33 4.36; N 5.98 3.06 1.33; N 7.34 0.59 9.63; N 0.89 8.44 0.12; N 4.60 5.17 9.45; N 6.07 8.84 10.70; N 7.15 10.37 6.78; N 3.46 9.30 6.05; N 2.56 10.45 9.63; N 9.27 6.62 9.55; N 0.04 0.63 0.44; N 2.68 4.49 3.31; N 9.78 4.41 8.43; N 3.60 3.87 0.70; N 7.64 2.22 3.52; N 5.54 0.27 4.45; N 3.54 8.03 10.79; N 3.94 1.28 6.63; N 9.29 8.38 7.23; N -0.15 6.38 6.41; N 4.40 4.01 6.84; N 1.23 8.44 8.46; N 0.40 10.40 6.52; N 1.62 7.93 2.72; N 9.44 1.50 7.64; Ti 2.59 9.02 1.23; Ti 10.35 9.43 0.60; Ti 6.56 2.17 10.56; Ti 0.26 6.88 1.97; Ti 9.49 0.38 9.60; Ti 1.88 7.17 10.29; Ti 6.71 9.71 8.79; Ti 8.62 8.77 2.74; Ti 1.84 3.97 1.43; Ti 10.31 8.30 9.16; Ti 0.99 0.63 2.28; Ti 8.52 3.66 7.13; Ti 1.27 6.14 5.03; Ti 8.07 6.20 1.63; Ti 9.27 6.27 4.64; Ti -0.01 2.65 8.88; Ti 5.27 7.17 9.51; Ti 10.49 1.87 5.78; Ti 6.19 6.17 3.68; Ti 8.10 4.82 9.96; Ti 6.11 1.25 2.62; Ti 5.53 4.82 0.33; Ti 5.31 3.66 8.47; Ti 7.46 3.85 4.73; Ti 9.25 10.37 6.79; Ti 9.16 6.32 7.50; Ti 7.29 10.56 0.43; Ti 2.61 3.56 9.85; Ti 8.95 0.84 2.70; Ti 7.46 1.37 7.84; Ti 1.56 1.03 10.66; Ti 0.61 4.91 7.56; Ti 3.14 9.00 8.12; Ti 7.41 0.84 5.05; Ti 3.73 4.87 5.17; Ti 2.29 0.14 5.86; Ti 1.03 10.64 8.38; Ti 10.21 2.54 0.63; Ti 0.22 8.33 6.73; Ti 4.19 1.88 0.79; Ti 5.93 9.16 3.54; Ti 4.55 3.93 2.63; Ti 4.93 2.34 5.22; Ti -0.02 5.07 10.33; Ti 3.67 1.04 8.60; Ti 7.36 8.29 6.55; Ti 7.84 3.42 1.86; Ti -0.15 9.93 4.54; Ti 7.92 7.72 10.46; Ti 3.70 0.08 3.12; Ti 3.34 5.50 7.91; Ti 4.36 10.00 10.48; Ti 2.99 6.35 2.61; Ti 4.42 7.57 6.00; Ti 2.63 8.67 4.25; Ti 5.04 10.56 6.44; Ti 5.33 7.72 1.25; Ti 2.54 2.90 6.90; Ti 10.10 3.86 3.34; Ti 2.29 2.61 3.88"}], "run_times": ["r²SCAN relaxations of a host's cell, and its pressures in PBEsol and RPBE, in the DFT code, 3 runs (120 atoms): 38 to 48 s each on one H200.", "r²SCAN relaxations of a host's cell, and its pressures in PBEsol and RPBE, in the DFT code (120 atoms): 44 s on one H100.", "a search for open vacancies on the learned potential PET-MAD-S 1.6, 2 runs (120 atoms): 1,209 to 2,292 s each on 8 vCPUs (AMD EPYC, Intel Xeon).", "a search for paths on the learned potential PET-MAD-S 1.6, 2 runs (119 atoms): 1,414 to 1,510 s each on 4 vCPUs (Intel Xeon).", "r²SCAN relaxations and elastic bands in the DFT code, for a hop into a vacancy, 8 runs (119 atoms): 20 to 74 s each on one H200.", "searches for lower electronic states, and single points in r²SCAN, PBEsol and RPBE, in the DFT code, 2 runs (120 atoms): 33 to 42 s each on one H200.", "r²SCAN relaxations at two volumes in the DFT code (120 atoms): 12 s on one H200."]}